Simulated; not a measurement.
{"material": "HfO2 with Y on 6.25% of the cation sites, Sc on 6.25% of the cation sites and compensating vacancies on 3.12% of the O sites, stress-free", "wanted": "its permittivity, stiffness and piezoelectric constants", "series": ["HfO2 with 2 X on cation sites, 2 Sc on cation sites and 2 anion vacancies, in a cell of 32 formula units, stress-free: the element X changes", "HfO2 with 2 Y on cation sites, 2 X on cation sites and 2 anion vacancies, in a cell of 32 formula units, stress-free: the element X changes", "Fluorite oxides with 2 Y on cation sites, 2 Sc on cation sites and 2 anion vacancies, in a cell of 32 formula units, stress-free: the host changes", "HfO2 with n Y on cation sites, n Sc on cation sites and n anion vacancies, in a cell of 32 formula units, stress-free: the number n changes"], "method": "Plane-wave PAW DFT in our DFT code, at 0 K, in a neutral periodic cell of 32 formula units, Hf28Y2Sc2O62, with a smooth cutoff centred at 570 eV (510 in HSE06). Structures were searched with the learned potential PET-MAD, and relaxed on the forces of r²SCAN+rVV10. The cations are in one fixed quasi-random arrangement. Vacancies and guest anions are on the lowest sites that a search of each stress-free phase found. The search for the tetragonal phase leans against forms in which Hf and Zr lose their eighth bond, so such a form can lie lower. The cell's edges are relaxed and its angles held, but for the monoclinic one. Values in r²SCAN, PBEsol, LDA and HSE06 are each relaxed again in that functional, on its own lattice. Gaps are between the last filled and the first empty level on four k-points that include Γ, after a search for lower electronic states. Optical permittivities and Born charges are by perturbation theory, on k-points that our DFT code refines. The ions' harmonic response, the stiffness and the Berry phases are by finite differences on the k-point (¼, ¼, ¼), and in HSE06 on those four points.", "definitions": "Permittivities are relative and at fixed strain, stiffnesses are at fixed field, and piezoelectric constants are the proper ones. All are those of one domain, with no part from moving walls, hopping defects or a change of phase. Axes 1, 2 and 3 are x, y and z, which lie along or near each cell's a, b and c. In the polar phase a is the long axis, and c points along the polarisation as counted from the fluorite structure. The tetragonal phase has a cell like the fluorite's, and its fourfold axis is that of its largest shift, which is usually a. d33f is along c, with the plane across it clamped. A mean is a third of the trace. The effective polar frequency is that at which one vibration with all the Born charges' strength would give the ions' part of the permittivity. The shifts are means along axis 3, for a field or a strain along it, and linearity is tested only there. Coordinations are Hoppe's effective ones.", "known_errors": ["Mean errors of r²SCAN+rVV10 against measurements at room temperature, with marks that were set beforehand: monoclinic and polar fluorites' static permittivity, 17% on 4 values (mark 25%); bulk yttria-stabilised zirconia's static permittivity, 21% on 4 values (mark 20%) and 44% on 1 change with doping, which misses; doped tetragonal and cubic films' static permittivity, 41% on 6 values (mark 25%), which misses; yttria-stabilised zirconia's optical permittivity, 9% on 1 value (mark 10%).", "For HfO2 and its alloys alone, the sizes were off by these amounts: static permittivity −31 to +145% (8 values).", "For ZrO2 and its alloys alone, the sizes were off by these amounts: static permittivity −11 to +27% (6 values); optical permittivity +9% (1 value).", "Laboratories differ by up to about half on these permittivities. Stiffnesses, piezoelectric constants, strained films and uncompensated vacancies weren't checked against measurements.", "Against denser k-meshes, in one or two doped cells, the semilocal permittivities, stiffnesses and e33 moved by 0.2% at most, and the shears' e by under 2%, but the one k-point splits tetragonal HfO2's two equal principal values by up to 6%.", "In 16 polar cells VASP, along our DFT code's patterns of shifts, differed on average by 2.9% in the ions' part of ε33, 3.7% in e33 and 0.6% in C33.", "In 3 doped hafnias, the standard deviation between two or three quasi-random arrangements was 0 to 2% in the monoclinic phase's mean static permittivity, 1 to 5% in the polar one's, 18 to 39% in the tetragonal one's and 7 to 43% in e33.", "In 5 doped zirconias, the standard deviation between two or three quasi-random arrangements was 0 to 1% in the monoclinic phase's mean static permittivity, 1 to 10% in the polar one's, 2 to 7% in the tetragonal one's and 3 to 32% in e33."], "doubts": ["Some of these results are doubtful; see the notes after them."], "phases": {"polar orthorhombic (Pca2₁)": {"mean_static_permittivity": {"r²SCAN+rVV10": 21.0, "r²SCAN": 21.6, "PBEsol": 22.4, "LDA": 21.3, "HSE06": 20.9}, "static_permittivity_11_22_33": {"r²SCAN+rVV10": [18.8, 21.5, 22.8], "r²SCAN": [19.3, 22.2, 23.4], "PBEsol": [20.0, 23.2, 23.9], "LDA": [19.0, 22.1, 22.9], "HSE06": [18.5, 21.3, 22.9]}, "mean_optical_permittivity": {"r²SCAN+rVV10": 4.63, "r²SCAN": 4.6, "PBEsol": 5.02, "LDA": 5.04, "HSE06": 4.31}, "e33_C_per_m2": {"r²SCAN+rVV10": -1.07, "r²SCAN": -0.95, "PBEsol": -1.0, "LDA": -1.13, "HSE06": -0.93}, "e31_C_per_m2": {"r²SCAN+rVV10": -0.91, "r²SCAN": -1.15, "PBEsol": -0.88, "LDA": -0.57, "HSE06": -1.15}, "e32_C_per_m2": {"r²SCAN+rVV10": -1.22, "r²SCAN": -1.21, "PBEsol": -1.16, "LDA": -1.15, "HSE06": -1.15}, "e15_C_per_m2": {"r²SCAN+rVV10": -0.05, "r²SCAN": -0.1, "PBEsol": -0.04, "LDA": 0.04, "HSE06": -0.11}, "e24_C_per_m2": {"r²SCAN+rVV10": 0.59, "r²SCAN": 0.57, "PBEsol": 0.62, "LDA": 0.69, "HSE06": 0.51}, "d33_pm_per_V": {"r²SCAN+rVV10": -1.7, "r²SCAN": -1.2, "PBEsol": -1.6, "LDA": -2.1, "HSE06": -1.2}, "d31_pm_per_V": {"r²SCAN+rVV10": -1.0, "r²SCAN": -2.0, "PBEsol": -1.0, "LDA": 0.2, "HSE06": -2.2}, "d32_pm_per_V": {"r²SCAN+rVV10": -2.2, "r²SCAN": -2.0, "PBEsol": -2.2, "LDA": -2.3, "HSE06": -1.8}, "d15_pm_per_V": {"r²SCAN+rVV10": -0.6, "r²SCAN": -1.4, "PBEsol": -0.6, "LDA": 0.5, "HSE06": -1.5}, "d24_pm_per_V": {"r²SCAN+rVV10": 7.2, "r²SCAN": 7.0, "PBEsol": 8.1, "LDA": 8.5, "HSE06": 6.2}, "d33f_pm_per_V": {"r²SCAN+rVV10": -2.73, "r²SCAN": -2.43, "PBEsol": -2.66, "LDA": -2.86, "HSE06": -2.33}, "C11_C22_C33_GPa": {"r²SCAN+rVV10": [378, 386, 394], "r²SCAN": [361, 383, 393], "PBEsol": [360, 369, 377], "LDA": [392, 389, 395], "HSE06": [354, 390, 399]}, "C23_C13_C12_GPa": {"r²SCAN+rVV10": [132, 122, 151], "r²SCAN": [129, 113, 141], "PBEsol": [128, 119, 145], "LDA": [138, 136, 163], "HSE06": [129, 108, 138]}, "C44_C55_C66_GPa": {"r²SCAN+rVV10": [83, 79, 112], "r²SCAN": [82, 74, 109], "PBEsol": [77, 73, 106], "LDA": [81, 80, 113], "HSE06": [83, 72, 108]}, "Hill_bulk_and_shear_moduli_GPa": {"r²SCAN+rVV10": [218, 103], "r²SCAN": [211, 100], "PBEsol": [210, 96], "LDA": [227, 102], "HSE06": [210, 101]}, "gap_eV": {"r²SCAN+rVV10": 4.06, "r²SCAN": 4.15, "PBEsol": 3.64, "LDA": 3.59, "HSE06": 5.28}, "lattice_constants_A": {"r²SCAN+rVV10": [5.233, 5.032, 5.085], "r²SCAN": [5.248, 5.045, 5.1], "PBEsol": [5.229, 5.032, 5.082], "LDA": [5.181, 4.991, 5.038], "HSE06": [5.245, 5.049, 5.101]}, "what_explains_them_in_r²SCAN+rVV10": {"volume_per_cation_site_A3": 33.48, "density_g_per_cm3": 9.698, "by_element": {"Y": {"coordination": 6.5, "bond_A": 2.273, "bader_charge_e": 2.24, "mean_born_charge_e": 3.93, "shift_against_O_pm_per_MV_per_cm": 1.06, "shift_against_O_pm_per_percent_of_strain": -1.22}, "Hf": {"coordination": 6.6, "bond_A": 2.125, "bader_charge_e": 2.72, "mean_born_charge_e": 5.14, "shift_against_O_pm_per_MV_per_cm": 0.76, "shift_against_O_pm_per_percent_of_strain": -0.82}, "Sc": {"coordination": 6.2, "bond_A": 2.122, "bader_charge_e": 2.12, "mean_born_charge_e": 3.95, "shift_against_O_pm_per_MV_per_cm": 0.73, "shift_against_O_pm_per_percent_of_strain": -0.96}, "O": {"coordination": 3.4, "bond_A": 2.13, "bader_charge_e": -1.37, "mean_born_charge_e": -2.57}}, "largest_shear_stress_that_the_held_shape_leaves_GPa": 1.0, "anions'_mean_polar_shift_A": 0.252, "vacancies'_and_guest_anions'_sites": [{"what": "anion vacancy", "bonded_sites": ["Hf", "Hf", "Y"], "nearest_dopant_A": 2.0, "nearest_vacancy_A": 5.8}, {"what": "anion vacancy", "bonded_sites": ["Hf", "Hf", "Sc"], "nearest_dopant_A": 2.1, "nearest_vacancy_A": 5.8}], "effective_polar_frequency_per_cm": 303, "ions'_part_of_the_permittivity_33": {"linear": 18.2, "between fields of ±1 MV/cm": 18.2}, "with_the_ions_clamped": {"e33_C_per_m2": 0.53, "C33_GPa": 439}, "ions'_part_of_e33_C_per_m2": {"linear": -1.6, "between strains of ±0.5%": -1.61}}}, "tetragonal (P4₂/nmc)": {"mean_static_permittivity": {"r²SCAN+rVV10": 25.9, "r²SCAN": 26.7, "PBEsol": 27.5, "LDA": 25.6, "HSE06": 25.5}, "static_permittivity's_principal_values": {"r²SCAN+rVV10": [21.7, 26.9, 29.0], "r²SCAN": [22.1, 27.7, 30.2], "PBEsol": [23.2, 28.2, 31.0], "LDA": [22.6, 26.3, 28.1], "HSE06": [21.5, 26.7, 28.4]}, "mean_optical_permittivity": {"r²SCAN+rVV10": 4.65, "r²SCAN": 4.63, "PBEsol": 5.05, "LDA": 5.07, "HSE06": 4.34}, "Hill_bulk_and_shear_moduli_GPa": {"r²SCAN+rVV10": [219, 85]}, "gap_eV": {"r²SCAN+rVV10": 4.73, "r²SCAN": 4.74, "PBEsol": 4.19, "LDA": 4.17, "HSE06": 5.94}, "lattice_constants_A": {"r²SCAN+rVV10": [5.091, 5.121, 5.093], "r²SCAN": [5.102, 5.138, 5.106], "PBEsol": [5.087, 5.116, 5.091], "LDA": [5.043, 5.067, 5.047], "HSE06": [5.101, 5.135, 5.105]}, "share_of_Hf_and_Zr_with_eight_bonds_of_those_that_vacancies_allow": {"r²SCAN+rVV10": 0.43, "r²SCAN": 0.43, "PBEsol": 0.43, "LDA": 0.43, "HSE06": 0.43}, "what_explains_them_in_r²SCAN+rVV10": {"volume_per_cation_site_A3": 33.19, "density_g_per_cm3": 9.783, "by_element": {"Y": {"coordination": 7.3, "bond_A": 2.307, "bader_charge_e": 2.26, "mean_born_charge_e": 3.95, "shift_against_O_pm_per_MV_per_cm": 0.81}, "Hf": {"coordination": 6.7, "bond_A": 2.133, "bader_charge_e": 2.73, "mean_born_charge_e": 5.18, "shift_against_O_pm_per_MV_per_cm": 0.93}, "Sc": {"coordination": 6.4, "bond_A": 2.154, "bader_charge_e": 2.13, "mean_born_charge_e": 3.87, "shift_against_O_pm_per_MV_per_cm": 0.87}, "O": {"coordination": 3.5, "bond_A": 2.144, "bader_charge_e": -1.37, "mean_born_charge_e": -2.59}}, "largest_shear_stress_that_the_held_shape_leaves_GPa": 0.6, "anions'_mean_tetragonal_shift_along_a_b_c_A": [0.11, 0.14, 0.02], "vacancies'_and_guest_anions'_sites": [{"what": "anion vacancy", "bonded_sites": ["Hf", "Hf", "Hf", "Hf"], "nearest_dopant_A": 4.0, "nearest_vacancy_A": 5.7}, {"what": "anion vacancy", "bonded_sites": ["Hf", "Hf", "Hf", "Y"], "nearest_dopant_A": 2.4, "nearest_vacancy_A": 5.7}], "effective_polar_frequency_per_cm": 267, "ions'_part_of_the_permittivity_33": {"linear": 22.8, "between fields of ±1 MV/cm": 22.9}}}, "monoclinic (P2₁/c)": {"mean_static_permittivity": {"r²SCAN+rVV10": 16.9, "r²SCAN": 17.3, "PBEsol": 17.8, "LDA": 17.0, "HSE06": 16.6}, "static_permittivity's_principal_values": {"r²SCAN+rVV10": [14.6, 17.3, 18.8], "r²SCAN": [14.9, 17.7, 19.1], "PBEsol": [15.4, 18.2, 19.8], "LDA": [14.6, 17.3, 19.0], "HSE06": [14.5, 17.0, 18.2]}, "mean_optical_permittivity": {"r²SCAN+rVV10": 4.46, "r²SCAN": 4.44, "PBEsol": 4.83, "LDA": 4.85, "HSE06": 4.16}, "Hill_bulk_and_shear_moduli_GPa": {"r²SCAN+rVV10": [202, 95]}, "gap_eV": {"r²SCAN+rVV10": 4.27, "r²SCAN": 4.32, "PBEsol": 3.81, "LDA": 3.77, "HSE06": 5.45}, "lattice_constants_A": {"r²SCAN+rVV10": [5.286, 5.134, 5.173], "r²SCAN": [5.305, 5.152, 5.181], "PBEsol": [5.286, 5.136, 5.173], "LDA": [5.238, 5.091, 5.132], "HSE06": [5.307, 5.161, 5.178]}, "what_explains_them_in_r²SCAN+rVV10": {"angles_deg": [90.0, 90.0, 99.1], "volume_per_cation_site_A3": 34.65, "density_g_per_cm3": 9.372, "by_element": {"Y": {"coordination": 6.7, "bond_A": 2.266, "bader_charge_e": 2.25, "mean_born_charge_e": 3.92, "shift_against_O_pm_per_MV_per_cm": 0.51}, "Hf": {"coordination": 6.6, "bond_A": 2.121, "bader_charge_e": 2.72, "mean_born_charge_e": 5.07, "shift_against_O_pm_per_MV_per_cm": 0.49}, "Sc": {"coordination": 5.8, "bond_A": 2.107, "bader_charge_e": 2.11, "mean_born_charge_e": 3.84, "shift_against_O_pm_per_MV_per_cm": 0.57}, "O": {"coordination": 3.4, "bond_A": 2.127, "bader_charge_e": -1.37, "mean_born_charge_e": -2.54}}, "largest_shear_stress_that_the_held_shape_leaves_GPa": 1.4, "vacancies'_and_guest_anions'_sites": [{"what": "anion vacancy", "bonded_sites": ["Hf", "Hf", "Sc"], "nearest_dopant_A": 2.1, "nearest_vacancy_A": 8.5}, {"what": "anion vacancy", "bonded_sites": ["Hf", "Hf", "Sc"], "nearest_dopant_A": 2.1, "nearest_vacancy_A": 8.5}], "effective_polar_frequency_per_cm": 342, "ions'_part_of_the_permittivity_33": {"linear": 12.7, "between fields of ±1 MV/cm": 12.7}}}}, "changes": {"from": "HfO2, stress-free", "the polar phase's mean static permittivity": {"r²SCAN+rVV10": 0.1, "r²SCAN": 0.0, "PBEsol": 0.1, "LDA": 0.2, "HSE06": 0.1, "methods_agree_on_the_sign": "too close to tell"}, "the polar phase's e33, in C/m²": {"r²SCAN+rVV10": 0.33, "r²SCAN": 0.32, "PBEsol": 0.34, "LDA": 0.34, "HSE06": 0.37, "methods_agree_on_the_sign": "yes"}, "the polar phase's d33 with its plane clamped, in pm/V": {"r²SCAN+rVV10": 0.69, "r²SCAN": 0.67, "PBEsol": 0.76, "LDA": 0.78, "HSE06": 0.78, "methods_agree_on_the_sign": "yes"}, "the tetragonal phase's mean static permittivity": {"r²SCAN+rVV10": -53.7, "r²SCAN": -95.4, "PBEsol": -57.9, "LDA": -30.6, "HSE06": -55.8, "methods_agree_on_the_sign": "yes"}, "the monoclinic phase's mean static permittivity": {"r²SCAN+rVV10": -0.4, "r²SCAN": -0.3, "PBEsol": -0.4, "LDA": -0.5, "HSE06": -0.4, "methods_agree_on_the_sign": "yes"}}, "r²SCAN+rVV10_structure_of_the_polar_phase": {"cell_A": [[10.466, 0.0, 0.0], [0.0, 10.065, 0.0], [0.0, 0.0, 10.171]], "fractional_positions": {"Y": "0.9889 0.9978 0.9925; 0.4899 0.4809 0.4821", "Hf": "0.9882 0.9960 0.5002; 0.0153 0.7558 0.7512; 0.0222 0.7559 0.2496; 0.9791 0.4901 0.0028; 0.9814 0.4921 0.5032; 0.0158 0.2629 0.7540; 0.0155 0.2594 0.2537; 0.7642 0.9922 0.7452; 0.7762 0.9756 0.2343; 0.7349 0.7514 0.9915; 0.7554 0.7611 0.4921; 0.7617 0.4822 0.2542; 0.7292 0.2624 0.0020; 0.7398 0.2649 0.5200; 0.4831 0.9961 0.0039; 0.4844 0.9895 0.4993; 0.5090 0.7663 0.7668; 0.5160 0.7593 0.2461; 0.4816 0.4916 0.0016; 0.5142 0.2599 0.7525; 0.2649 0.9924 0.7508; 0.2687 0.9908 0.2531; 0.2312 0.7569 0.9987; 0.2345 0.7586 0.5041; 0.2699 0.4914 0.7482; 0.2616 0.4930 0.2476; 0.2295 0.2633 0.0027; 0.2335 0.2598 0.5019", "Sc": "0.7659 0.4926 0.7573; 0.4944 0.2579 0.2368", "O": "0.8603 0.8545 0.8667; 0.8899 0.8584 0.6205; 0.8778 0.8544 0.3705; 0.8794 0.8478 0.1264; 0.9297 0.5945 0.8309; 0.8119 0.5933 0.5759; 0.9232 0.5948 0.3261; 0.8117 0.5886 0.0786; 0.8694 0.3515 0.8828; 0.8842 0.3572 0.6307; 0.8647 0.3571 0.3841; 0.8767 0.3560 0.1340; 0.9254 0.0923 0.8006; 0.8100 0.0820 0.5613; 0.9151 0.0981 0.3243; 0.8120 0.0973 0.0795; 0.6136 0.9012 0.8727; 0.6299 0.8530 0.6179; 0.6296 0.9003 0.3688; 0.6350 0.8888 0.1189; 0.6736 0.6593 0.8199; 0.6608 0.6369 0.3557; 0.5652 0.6616 0.0697; 0.6112 0.3901 0.8798; 0.6341 0.3934 0.6299; 0.6273 0.3388 0.3680; 0.6255 0.3998 0.1268; 0.6817 0.1584 0.8236; 0.5747 0.1464 0.5798; 0.5710 0.1554 0.0801; 0.3666 0.8574 0.8801; 0.3861 0.8567 0.6301; 0.3713 0.8492 0.3779; 0.3861 0.8582 0.1274; 0.4336 0.5913 0.8215; 0.3326 0.6006 0.5760; 0.4286 0.5900 0.2987; 0.3120 0.5904 0.0649; 0.3648 0.3565 0.8732; 0.3789 0.3462 0.6249; 0.3566 0.3556 0.3695; 0.3732 0.3588 0.1195; 0.4290 0.0926 0.8257; 0.3170 0.0875 0.5691; 0.4403 0.0857 0.3254; 0.3183 0.0951 0.0777; 0.1220 0.8867 0.8680; 0.1354 0.8964 0.6229; 0.1191 0.8969 0.3753; 0.1408 0.8890 0.1295; 0.1826 0.6564 0.8184; 0.0679 0.6592 0.5719; 0.1803 0.6580 0.3273; 0.0639 0.6605 0.0715; 0.1169 0.3965 0.8777; 0.1329 0.3979 0.6263; 0.1120 0.3955 0.3778; 0.1262 0.4023 0.1276; 0.1759 0.1548 0.8284; 0.0652 0.1637 0.5718; 0.1789 0.1559 0.3253; 0.0698 0.1719 0.0809"}}, "notes_on_the_results": {"doubts": ["In every method the tetragonal cell has distorted with the cell's own period, and only 43% of the Hf and Zr that could have eight bonds keep them. That can halve its permittivity."]}, "run_times": ["one phase's search with PET-MAD, and its r²SCAN+rVV10 relaxations in our DFT code, 6 runs (94 atoms): 566 to 3,319 s each on 8 vCPUs (AMD EPYC).", "r²SCAN+rVV10 relaxations and responses to fields and strains, for 3 phases, in our DFT code (94 atoms): 4,243 s on 16 vCPUs (Intel Xeon).", "the phases relaxed again in r²SCAN, in our DFT code, with steps from PET-MAD (94 atoms): 155 s on 8 vCPUs (AMD EPYC).", "r²SCAN relaxations and responses to fields and strains, for 3 phases, in our DFT code (94 atoms): 2,462 s on 16 vCPUs (Intel Xeon).", "the phases relaxed again in PBEsol, in our DFT code, with steps from PET-MAD (94 atoms): 127 s on 8 vCPUs (AMD EPYC).", "PBEsol relaxations and responses to fields and strains, for 3 phases, in our DFT code (94 atoms): 1,695 s on 16 vCPUs (Intel Xeon).", "the phases relaxed again in LDA, in our DFT code, with steps from PET-MAD (94 atoms): 312 s on 8 vCPUs (Intel Xeon).", "LDA relaxations and responses to fields and strains, for 3 phases, in our DFT code (94 atoms): 1,117 s on 16 vCPUs (AMD EPYC).", "HSE06 relaxations and responses to fields and strains, for 3 phases, in our DFT code (94 atoms): 498 s on one H100."]}